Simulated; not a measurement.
{"material": "amorphous SiO₂/largely crystalline HfO₂ with an oxide layer of 50% Ba and 50% Y, at 3.6×10¹⁴ cations/cm²", "family": "thinner and thicker dipole layers between amorphous silica and largely crystalline hafnia", "design": {"dopant": "Y", "codopant": "Ba", "share": 50, "cations": 4}, "added_cations_1e14_per_cm2": {"Ba": 1.81, "Y": 1.81}, "method": "Learned potentials made this structure. NEP89 quenched the two films, and PET-MAD relaxed them, and then, with every mass set to 25 u, melted the middle of the stack at 5000 K, held it at 3200 K for 4.5 ps, cooled it to 1400 K in 9 ps and then to 100 K, and relaxed it. r²SCAN at 500 eV (PAW, Γ point, dipole correction) then relaxed it for up to 12 steps, towards 0.12 eV/Å. Atoms tagged 0 stayed where the potentials put them, and those tagged 2 moved as one body. The undoped stacks' and crystalline oxides' values were calculated beforehand in the DFT code, with the same PAW files. A threshold shift is the vacuum step of a blank, which is the same stack with a layer of HfO₂, less this stack's. The blank's layer has as many cations as this one. What HSE06 adds to the blank is taken from a blank with eight. No cell was tested for whether bonds still join the silica to the hafnia.", "check_against_measurements": "At this dose the method failed its check. With La, Al and Y, mean shifts from the blank were 0.165 V off, where predicting no shift gives 0.166, though the three came out in the measured order. From the stack with no layer, which wasn't the check's zero, they were 0.05 V off. The measured values were interpolated or scaled from other doses, and the other elements and quantities are unchecked at this one. No measured shift was compared for Ba. Measured with Y alone, in other stacks: −0.14 V for 0.1 nm of its oxide, and −0.22 V for 0.7 nm (Zheng et al., IEEE Transactions on Electron Devices, 2022).", "limits": "There is no silicon channel, gate metal or fixed charge, and the layer was put at the interface by hand. The potentials have no explicit long-range electrostatics. PET-MAD's energies favour large dipoles more than r²SCAN's do, so it probably exaggerates differences between layers. The slab's free faces can set its gap. The melt's height is fixed by an assumed volume for each oxide, which the added thickness mostly repeats.", "note": "This is one small glass. Its step scatters from glass to glass by 0.6 to 1.2 V, depending on the layer, so only the mean of many is a prediction. A state's shares are as the DFT code divides it among the atoms, and another division would give other shares.", "zero_of_the_shifts": "The blank only adds HfO₂ to HfO₂, which should shift nothing, yet its vacuum step lies 0.21 ± 0.05 V from that of the stack with no layer, for an unknown cause. So the zero of these shifts is unsure by about that much, and those from the blank were mostly more negative than the measured ones.", "threshold_shift_of_all_cells_V": {"mean": -0.535, "standard_error": 0.074, "cells": 128, "mean_from_the_stack_with_no_layer": -0.322}, "r2SCAN": {"vacuum_step_hafnia_less_silica_eV": -1.117, "slab_gap_eV": 4.452, "highest_filled_state_shares": {"Si": 0.0, "O": 0.95, "Hf": 0.05, "Y": 0.0, "Ba": 0.0}, "lowest_empty_state_shares": {"Si": 0.01, "O": 0.41, "Hf": 0.58, "Y": 0.0, "Ba": 0.0}, "threshold_shift_V": -0.855, "largest_force_left_eV_per_angstrom": 0.671, "dopants": {"Ba": {"effective_coordination_number": 5.14, "oxygen_bond_angstrom": 2.723, "share_of_its_oxygens_on_Si": 0.45, "share_of_its_oxygens_on_Hf": 0.73}, "Y": {"effective_coordination_number": 4.72, "oxygen_bond_angstrom": 2.234, "share_of_its_oxygens_on_Si": 0.67, "share_of_its_oxygens_on_Hf": 0.56}}, "Si_O_Si_bridges": 41, "oxygens_on_one_Si": 14, "O_O_bonds": 0}, "structure_from_the_learned_potentials": {"cell_angstrom": [10.5, 10.5, 28.0], "elements": "Si O O O O O Si Si Si O O Si O O O O Si O Si O O Si Si O O O Si O O Si O O Si Si O Si O Si O O Si Si Si O O O O O Si O O O O O O O O O Si O O O Si O Si O Si O O O Si O Hf Hf Hf O O O O O O O O O O O O Hf Hf Hf O O Hf Hf Hf O Hf Hf O Hf Hf O O O O O Hf O O O Hf Hf O Hf O O O Hf O Hf O O O O O O O O Hf O O O O O O Hf Hf Hf O Hf O O O O O Y O O Y Ba Ba O O", "tags": "111000101110100101011000000101000111100011001001010100101011011010010101222211222112211111121122212121211122111121112212211112222212212122211122111111111", "positions_angstrom": [[0.308, 7.109, 11.942], [9.258, 4.987, 9.754], [4.893, 10.236, 10.29], [1.648, 9.165, 5.64], [3.771, 7.743, 5.262], [7.476, 1.032, 5.903], [4.6, 4.174, 12.004], [8.667, 5.42, 8.317], [7.42, 8.044, 14.301], [2.069, 1.048, 11.451], [6.015, 4.16, 11.071], [5.131, 8.196, 6.05], [0.146, 3.035, 10.858], [7.151, 5.95, 8.197], [3.136, 3.356, 7.206], [8.876, 8.21, 14.976], [9.757, 3.975, 6.294], [0.025, 6.871, 13.493], [4.71, 3.02, 7.178], [4.239, 2.676, 11.272], [1.577, 4.446, 9.313], [0.182, 9.459, 6.256], [2.316, 7.725, 5.959], [6.136, 0.165, 7.926], [9.752, 8.157, 5.919], [8.655, 4.036, 7.483], [6.038, 0.501, 6.366], [10.398, 1.598, 12.811], [9.465, 2.635, 5.489], [0.24, 4.512, 10.275], [4.958, 1.707, 6.24], [1.26, 6.576, 5.54], [10.224, 6.617, 6.104], [3.375, 7.178, 11.511], [4.659, 3.878, 13.581], [5.58, 2.75, 10.255], [0.892, 9.689, 16.529], [5.891, 5.716, 7.208], [1.317, 1.88, 8.507], [0.708, 3.971, 7.011], [6.319, 0.045, 9.604], [6.317, 6.49, 17.698], [0.189, 0.71, 8.666], [9.818, 6.382, 7.676], [8.766, 10.218, 12.546], [0.458, 9.828, 7.832], [9.933, 0.17, 5.541], [6.669, 1.554, 10.269], [9.016, 1.282, 6.257], [3.762, 5.576, 11.79], [6.062, 6.858, 6.034], [10.378, 0.526, 10.23], [9.345, 1.273, 7.878], [4.539, 5.926, 8.099], [3.724, 7.519, 9.963], [2.402, 7.455, 7.569], [9.645, 8.027, 11.209], [9.585, 5.311, 5.366], [0.563, 1.546, 11.341], [7.437, 8.091, 12.623], [4.741, 8.423, 7.62], [4.093, 8.205, 12.552], [9.916, 0.251, 13.582], [5.104, 2.772, 8.722], [8.337, 8.989, 11.592], [5.697, 9.625, 5.543], [1.774, 3.389, 8.076], [0.413, 5.545, 11.476], [5.662, 4.224, 6.608], [6.294, 9.139, 14.878], [3.788, 7.325, 8.376], [7.493, 9.536, 10.259], [4.313, 4.5, 22.298], [7.813, 9.752, 22.316], [6.062, 1.836, 21.201], [7.813, 0.72, 20.923], [2.536, 7.328, 19.056], [7.12, 5.079, 17.731], [6.064, 8.458, 22.685], [4.314, 3.247, 20.713], [7.816, 8.502, 20.73], [9.746, 9.881, 18.571], [7.817, 10.237, 17.064], [6.06, 5.647, 22.73], [6.059, 0.401, 22.737], [4.366, 1.39, 17.174], [5.904, 9.604, 18.459], [0.858, 8.542, 18.503], [4.171, 8.46, 18.48], [4.141, 3.043, 18.444], [2.372, 7.404, 14.957], [4.313, 0.72, 20.916], [0.498, 8.192, 15.011], [0.862, 3.171, 18.663], [4.312, 9.754, 22.313], [0.812, 0.721, 20.916], [0.812, 4.501, 22.303], [9.267, 6.08, 17.316], [4.315, 8.5, 20.729], [2.483, 0.469, 16.77], [7.811, 4.5, 22.301], [6.089, 1.438, 15.085], [2.563, 0.404, 22.734], [8.274, 2.415, 16.878], [4.106, 9.364, 16.44], [7.598, 7.445, 17.249], [2.564, 7.09, 21.21], [9.559, 3.208, 22.676], [0.444, 7.186, 16.967], [4.381, 3.894, 16.6], [7.914, 3.294, 18.551], [9.527, 0.871, 16.99], [9.566, 8.46, 22.686], [7.939, 8.934, 18.655], [2.393, 4.319, 18.249], [9.428, 0.706, 15.025], [7.813, 5.975, 20.918], [9.562, 1.838, 21.205], [0.628, 9.675, 13.675], [9.564, 7.091, 21.211], [2.564, 5.649, 22.731], [2.581, 9.78, 18.485], [9.532, 2.012, 19.08], [9.497, 7.388, 19.081], [2.56, 1.933, 19.1], [2.564, 3.208, 22.668], [0.808, 3.248, 20.719], [9.564, 0.403, 22.738], [2.563, 1.837, 21.199], [7.812, 3.248, 20.716], [6.076, 2.502, 19.007], [9.562, 5.648, 22.731], [0.814, 5.973, 20.917], [9.714, 5.126, 15.704], [0.813, 8.499, 20.729], [5.928, 10.472, 16.451], [0.813, 9.755, 22.312], [6.063, 7.091, 21.209], [6.062, 3.206, 22.67], [4.538, 2.549, 15.166], [9.751, 4.528, 18.471], [5.973, 7.114, 19.155], [4.314, 5.973, 20.912], [2.563, 8.461, 22.683], [6.636, 6.63, 14.556], [4.524, 7.7, 14.88], [1.806, 7.628, 11.598], [3.042, 1.27, 14.906], [3.715, 10.466, 11.976], [1.96, 5.093, 15.847], [8.444, 4.812, 13.712], [0.931, 1.888, 17.034], [4.909, 6.864, 16.985]]}, "structure_after_r2SCAN": {"cell_angstrom": [10.5, 10.5, 28.0], "elements": "Si O O O O O Si Si Si O O Si O O O O Si O Si O O Si Si O O O Si O O Si O O Si Si O Si O Si O O Si Si Si O O O O O Si O O O O O O O O O Si O O O Si O Si O Si O O O Si O Hf Hf Hf O O O O O O O O O O O O Hf Hf Hf O O Hf Hf Hf O Hf Hf O Hf Hf O O O O O Hf O O O Hf Hf O Hf O O O Hf O Hf O O O O O O O O Hf O O O O O O Hf Hf Hf O Hf O O O O O Y O O Y Ba Ba O O", "tags": "111000101110100101011000000101000111100011001001010100101011011010010101222211222112211111121122212121211122111121112212211112222212212122211122111111111", "positions_angstrom": [[-0.024, 7.104, 11.674], [9.224, 4.877, 9.748], [4.612, 10.167, 10.151], [1.648, 9.165, 5.64], [3.771, 7.743, 5.262], [7.476, 1.032, 5.903], [4.052, 4.143, 11.904], [8.667, 5.42, 8.317], [6.722, 7.762, 14.044], [1.99, 0.966, 11.868], [5.657, 4.074, 11.271], [5.131, 8.196, 6.05], [0.267, 2.988, 10.962], [7.151, 5.95, 8.197], [3.136, 3.356, 7.206], [8.136, 7.646, 14.86], [9.757, 3.975, 6.294], [-0.622, 6.875, 13.13], [4.71, 3.02, 7.178], [3.76, 2.796, 10.943], [1.558, 4.432, 9.309], [0.182, 9.459, 6.256], [2.316, 7.725, 5.959], [6.136, 0.165, 7.926], [9.752, 8.157, 5.919], [8.655, 4.036, 7.483], [6.038, 0.501, 6.366], [10.048, 1.49, 12.745], [9.465, 2.635, 5.489], [0.234, 4.418, 10.278], [4.958, 1.707, 6.24], [1.26, 6.576, 5.54], [10.224, 6.617, 6.104], [2.998, 7.212, 11.381], [3.754, 3.708, 13.411], [5.297, 2.724, 10.301], [-0.033, 9.437, 16.344], [5.891, 5.716, 7.208], [1.317, 1.88, 8.507], [0.708, 3.971, 7.011], [6.072, 0.021, 9.58], [5.29, 6.066, 17.326], [0.189, 0.71, 8.666], [9.818, 6.382, 7.676], [8.375, 10.122, 12.255], [0.458, 9.828, 7.832], [9.933, 0.17, 5.541], [6.348, 1.493, 10.435], [9.016, 1.282, 6.257], [3.357, 5.615, 11.688], [6.062, 6.858, 6.034], [10.466, 0.506, 10.241], [9.345, 1.273, 7.878], [4.539, 5.926, 8.099], [3.591, 7.52, 9.927], [2.402, 7.455, 7.569], [9.272, 7.906, 10.876], [9.585, 5.311, 5.366], [0.533, 1.454, 11.474], [7.071, 7.928, 12.4], [4.741, 8.423, 7.62], [3.677, 8.192, 12.461], [9.387, 0.163, 13.417], [5.104, 2.772, 8.722], [7.987, 8.837, 11.386], [5.697, 9.625, 5.543], [1.774, 3.389, 8.076], [0.365, 5.529, 11.398], [5.662, 4.224, 6.608], [5.605, 8.86, 14.554], [3.788, 7.325, 8.376], [7.185, 9.415, 10.078], [3.283, 4.14, 21.891], [6.783, 9.392, 21.909], [5.033, 1.475, 20.794], [6.783, 0.36, 20.517], [1.558, 6.986, 18.669], [6.005, 4.633, 17.358], [5.035, 8.098, 22.278], [3.284, 2.887, 20.306], [6.787, 8.142, 20.324], [8.73, 9.527, 18.295], [6.924, 9.669, 16.604], [5.031, 5.287, 22.324], [5.03, 0.041, 22.33], [3.534, 1.117, 16.783], [4.969, 9.279, 18.076], [-0.103, 8.193, 18.16], [3.219, 8.13, 18.078], [3.171, 2.771, 18.093], [1.61, 7.099, 14.662], [3.283, 0.359, 20.509], [-0.188, 7.959, 14.787], [-0.235, 2.98, 18.275], [3.283, 9.394, 21.906], [-0.217, 0.361, 20.51], [-0.217, 4.141, 21.897], [8.321, 5.825, 16.676], [3.286, 8.139, 20.323], [1.417, 0.42, 16.733], [6.782, 4.139, 21.895], [4.571, 0.78, 14.28], [1.533, 0.044, 22.327], [6.803, 1.719, 16.599], [3.304, 9.079, 16.071], [6.55, 6.997, 16.825], [1.535, 6.73, 20.804], [8.53, 2.848, 22.27], [-0.414, 6.821, 16.611], [3.512, 3.654, 16.334], [6.82, 2.916, 18.136], [8.458, 0.48, 16.742], [8.536, 8.1, 22.28], [6.955, 8.492, 18.251], [1.385, 3.987, 17.895], [8.602, 0.524, 14.753], [6.784, 5.615, 20.511], [8.532, 1.478, 20.798], [0.03, 9.542, 13.62], [8.535, 6.731, 20.805], [1.535, 5.288, 22.324], [1.672, 9.429, 18.184], [8.456, 1.704, 18.66], [8.499, 7.003, 18.632], [1.577, 1.546, 18.58], [1.534, 2.848, 22.262], [-0.221, 2.888, 20.312], [8.534, 0.043, 22.331], [1.533, 1.477, 20.793], [6.783, 2.888, 20.309], [5.036, 2.142, 18.703], [8.533, 5.288, 22.324], [-0.215, 5.612, 20.51], [8.857, 4.767, 15.169], [-0.216, 8.138, 20.323], [5.038, 10.201, 16.096], [-0.217, 9.395, 21.905], [5.034, 6.73, 20.803], [5.032, 2.846, 22.264], [3.48, 2.296, 14.898], [8.678, 4.188, 17.871], [4.99, 6.764, 18.762], [3.285, 5.613, 20.506], [1.533, 8.1, 22.277], [5.862, 6.375, 14.064], [3.778, 7.41, 14.595], [1.443, 7.719, 11.369], [1.67, 1.627, 15.05], [3.824, 10.414, 12.116], [1.064, 4.723, 15.412], [7.905, 5.037, 12.879], [-0.253, 1.615, 16.796], [3.893, 6.479, 16.629]]}, "run_times": ["melt and quench of 2 cells with the learned potential PET-MAD, 64 runs (153 atoms): 1,870 to 5,090 s each on 4 vCPUs (AMD EPYC, Intel Xeon).", "r²SCAN relaxation, 128 runs (153 atoms): 103 to 1,250 s each on 16 vCPUs (AMD EPYC, Intel Xeon).", "HSE06 single point, 4 runs (153 atoms): 381 to 768 s each on 16 vCPUs (AMD EPYC, Intel Xeon)."]}